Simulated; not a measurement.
{"formula": "MnV4Se8", "space_group": "F-43m", "property": "magnetic ordering temperature, exchange couplings and magnons", "method": {"name": "r²SCAN linear response, with a classical Monte Carlo", "program": "The DFT code and UppASD 6.0.2", "known_error": "On insulators it came within a fifth of the measured ordering temperature for 10 of 16 in our first test, but within a quarter for only 3 of 11 in a second, where it gave 0.5 to 5 times the measured one."}, "notes": ["The spins are turned slightly, with all the electrons free to relax, and the energy is mapped on E = −Σ J e·e over pairs of unit vectors, so a positive J favours parallel spins.", "The magnons are from linear spin-wave theory without anisotropy.", "The response is on a k-mesh of 125 points, with 142 empty bands and a smearing of 0.05 eV.", "The Curie–Weiss temperature is much rougher than an ordering temperature, and can have the wrong sign where couplings compete.", "A coupling's neighbours are the number of such pairs that an atom of its first site has, on average.", "For Cr, Mn, Fe and Ni, r²SCAN's couplings are about 1.1 to 1.7 times too strong (judging by Alaei et al., arXiv:2504.15764). Classical spins order too low, which partly hides that in the temperature.", "An element's sites are numbered as they come in the structure.", "The remaining notes are on the crystal's structure and ground state.", "r²SCAN can choose the wrong magnetic order, or give one to a crystal that really has none."], "caution": "The crystal's structure or ground state is in some doubt; see the notes after the results.", "structure": {"cell": {"a": 10.332}, "sites": [["Mn", "4a", 0, 0, 0], ["V", "16e", 0.3902, 0.3902, 0.3902], ["Se", "16e", 0.137, 0.137, 0.137], ["Se", "16e", 0.6271, 0.6271, 0.6271]], "relaxed_in": "r²SCAN", "starting_structure": "a calculated one from the Alexandria database"}, "values": {"curie_temperature_K": 538, "mean_field_temperature_K": 1110, "curie_weiss_temperature_K": 596, "model_keeps_the_order": true, "magnon_bandwidth_meV": 494, "spin_wave_stiffness_meV_Å2": 394, "exchange_stiffness_pJ_per_m": 6.3, "mean_spins_with_what_they_induce_μB": {"Mn": 4.57, "V": 1.61}, "chief_couplings": [{"pair": "V–V", "distance_Å": 3.21, "neighbours": 3, "J_meV": 78.9}, {"pair": "V–V", "distance_Å": 4.1, "neighbours": 3, "J_meV": 11.8}, {"pair": "Mn–V", "distance_Å": 4.34, "neighbours": 12, "J_meV": 12.6}, {"pair": "Mn–V", "distance_Å": 6.5, "neighbours": 12, "J_meV": -2.0}]}, "ground_state": {"method": "r²SCAN", "program": "dft", "energy_above_hull_meV_per_atom": 0, "magnetic_order": "ferromagnetic"}, "notes_on_the_results": {"notes": ["In this calculation it is an insulator. That is judged on a k-mesh, between whose points so narrow a gap may close. The moments on Se1 (0.11 μB) and Se2 (0.15 μB) count as induced, and not as spins.", "All of one atom's couplings add up to: Mn +134, V +304 meV. The model fades them out between 7 and 14 Å, and each sum is of the faded ones, though the chief couplings are given whole.", "In the model this order is stable against every small turn, so no spiral, canting or other order lies lower.", "With the same couplings, quantum spins that all had one S would have mean-field and Curie–Weiss temperatures (S + 1)/S times as large as these classical ones. But the model's moments differ in size, and if the real spins do too, no such factor holds.", "The remaining notes are on the crystal's structure and ground state.", "Without a U, the gap in r²SCAN of a compound with moments on an open d shell can be several times too narrow."]}, "run_times": {"this_property": ["r²SCAN single point (13 atoms, 4×4×4 k-mesh, spin-polarised, light settings): 14 s on 4 vCPUs (AMD EPYC).", "r²SCAN single point with exchange couplings (13 atoms, 5×5×5 k-mesh, spin-polarised): 3.6 min on 16 vCPUs (AMD EPYC).", "UppASD, classical Heisenberg Monte Carlo temperature scan with the model's ground state and spin waves (5 spins and 533 couplings per cell, supercells of some thousands of spins): 37 s on 16 vCPUs (AMD EPYC).", "Together these used 68 vCPU-minutes."]}}